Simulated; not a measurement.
{"material": "amorphous Zr₇₂Zn₂₈ oxide", "nominal_atomic_percent": {"O": 63.24, "Zn": 10.29, "Zr": 26.47}, "how_its_cells_were_made": "The learned potential PET-MAD-S 1.6 cooled 6 melts of about 98 atoms (starting temperature 3300 to 3900 K) at 73 to 250 K/ps, with its pressure corrected to DFT's, to 45% of their starting temperature, and then to 300 K in a few ps. VASP, in r²SCAN+rVV10 without spin, then relaxed each glass's atoms and volume at 0 K. Springs kept the hot anions from pairing. So fast a quench leaves more disorder than a real glass has, and the composition may really crystallise or unmix.", "cells": 6, "density": {"method": "The volume that VASP's r²SCAN+rVV10 gave after the learned potential's quench.", "known_error": "It was 4% from the measured density (root mean square) in 45 oxide glasses and dense films.", "g_per_cm3": 5.51}, "thermal_conductivity": {"method": "Calculated by the harmonic theory of Allen and Feldman, in r²SCAN+rVV10 without spin, by our plane-wave PAW DFT code. That relaxed each cell's atoms again at its volume, to 0.003 eV/Å, and found its force constants by perturbation theory, at 500 eV and Γ. They were interpolated to 4×4×4 wavevectors, with the long-ranged forces of the Born charges. A mode's diffusivity sums its couplings to the others by the heat flux, and we gave that sum's delta function a Gaussian's standard deviation of 1.1 meV, which is four spacings of the lower half of the modes. The modes have Bose–Einstein statistics, and the structure is frozen at every temperature. Anharmonicity, the long free paths of sound waves, any electrons' heat and a film's interfaces are left out.", "known_error": "It usually reads low, and it failed its check on films. For about 55 bulk oxide glasses at room temperature, it gave a median 0.8 of the measured value, and 0.65 to 1.1 for eight in ten. About a quarter of those were measured as diffusivities, which we multiplied by our own heat capacities. For 19 oxide and nitride films the median was 0.8 too, but that range was 0.5 to 1.6, and it predicted the changes between one laboratory's films no better than assuming none. In–Zn and In–Ga–Zn oxides read 0.45 to 0.75, and no oxide of Hf or Zr could be checked. Other temperatures are nearly unchecked, and the cold values can be much lower still, as Si₃N₄'s was at 100 K.", "numerical_tests": "In tests on three to fourteen oxide cells each, other k-points, a higher cutoff or HSE06 moved the value at 300 K by under 2%. Twice the atoms moved Al₂O₃'s by 2%, and SiO₂'s by −1 ± 8%. VASP's force constants, with our own sum, agreed within 3% in two cells.", "cautions": ["Some of these results are doubtful; see the notes after them."], "at_300_k_w_per_m_k": 1.0, "its_standard_error_over_the_cells": 0.02, "by_cell_at_300_k_w_per_m_k": {"1": 0.925, "2": 1.07, "3": 1.0, "4": 1.0, "5": 1.04, "6": 0.97}, "thermal_diffusivity_at_300_k_mm2_per_s": 0.388, "by_temperature_w_per_m_k": {"100 K": 0.494, "150 K": 0.696, "200 K": 0.837, "250 K": 0.935, "300 K": 1.0, "400 K": 1.09, "500 K": 1.13, "600 K": 1.16}, "notes_on_the_results": {"cautions": ["In cell 4, some interpolated modes away from Γ are imaginary, and are left out."]}}, "minimum_thermal_conductivity": {"method": "Cahill and Pohl's formula, for comparison, with the speeds of sound from Voigt's averages of VASP's r²SCAN+rVV10 elastic constants. For those a learned potential proposed how the ions follow a strain.", "known_error": "For about 75 oxides and nitrides, the value at 300 K was a median 1.0 times the measured one, and 0.7 to 1.6 for eight in ten. Such cells' Young's moduli average about a fifth under the measured ones, so the speeds are probably a tenth low.", "longitudinal_and_transverse_speeds_km_per_s": [5.8, 2.93], "at_300_k_w_per_m_k": 1.0, "at_high_temperature_w_per_m_k": 1.2}, "thermodynamics": {"method": "Our harmonic sums over the same r²SCAN+rVV10 modes of our DFT code, at constant volume.", "known_error": "They weren't checked against measurements. They leave out anharmonicity, expansion, the glass transition and the configurational entropy.", "heat_capacity_j_per_g_k": {"100 K": 0.19, "150 K": 0.292, "200 K": 0.371, "250 K": 0.428, "300 K": 0.469, "400 K": 0.52, "500 K": 0.548, "600 K": 0.565}, "vibrational_entropy_at_300_k_j_per_k_and_mole_of_atoms": 19.8, "zero_point_energy_mev_per_atom": 65.6}, "vibrations": {"method": "Our sums over the same harmonic r²SCAN+rVV10 modes and Allen–Feldman diffusivities of our DFT code, with the cells pooled. A participation ratio is 1 where all atoms share a mode's energy equally.", "known_error": "They weren't checked against measurements. In four cells of various glasses, VASP's wavenumbers agreed within about 5 cm⁻¹ (root mean square). So small a cell describes the lowest band poorly, and overstates a localised mode's participation ratio.", "columns": ["per cent of the modes", "their mean diffusivity in mm²/s", "per cent of the conductivity at 300 K", "their mean participation ratio at Γ", "per cent of the infrared intensity at Γ, by the Born charges of every cell"], "by_wavenumber_per_cm": {"0 to 50": [1.3, 1.108, 4.7, 0.17, 0.1], "50 to 100": [6.4, 0.545, 11.6, 0.27, 0.9], "100 to 150": [9.8, 0.474, 15.0, 0.31, 1.6], "150 to 200": [9.5, 0.468, 14.0, 0.37, 3.9], "200 to 250": [9.0, 0.424, 11.6, 0.41, 6.9], "250 to 300": [8.8, 0.362, 9.2, 0.43, 8.9], "300 to 350": [8.1, 0.3, 6.7, 0.43, 15.4], "350 to 400": [7.7, 0.31, 6.1, 0.4, 16.4], "400 to 450": [7.6, 0.309, 5.6, 0.36, 17.3], "450 to 500": [7.4, 0.304, 5.0, 0.36, 11.1], "500 to 550": [6.6, 0.282, 3.8, 0.32, 6.9], "550 to 600": [5.4, 0.265, 2.6, 0.29, 4.5], "600 to 650": [3.4, 0.229, 1.3, 0.25, 1.9], "650 to 700": [3.6, 0.277, 1.5, 0.27, 1.7], "700 to 750": [3.7, 0.221, 1.1, 0.2, 1.3], "750 to 800": [1.5, 0.11, 0.2, 0.1, 0.7], "800 to 850": [0.3, 0.181, 0.1, 0.05, 0.4]}}, "dielectric_response": {"method": "Perturbation theory in r²SCAN+rVV10 by our DFT code, on a shifted 2×2×2 mesh, with the ions' part from the harmonic modes at Γ. One soft mode can dominate that part in a cell, so these are medians over every cell.", "known_error": "These weren't themselves checked against measurements. In 356 oxide cells both constants were a median 2% above those of a method in VASP, whose static constant erred by about 25% against measured oxides. That one was 1.6 to 1.8 times too high for five of nine films with much La or Zr, and only 0.4 to 0.6 of the four highest measured constants, those of Nb₂O₅, SrTa₂O₆, LaLuO₃ and a bismuth borate.", "electronic_dielectric_constant": 4.54, "static_dielectric_constant": 21.3, "mean_born_charges_e": {"O": -2.49, "Zn": 2.23, "Zr": 5.08}}, "notes_on_the_results": {"remarks": ["1 of the 6 melts showed Bragg peaks at first, and ended amorphous only when cooled again, faster."]}, "run_times": ["r²SCAN+rVV10 relaxation, perturbation theory with a field and Allen–Feldman sums in our DFT code, 6 runs (98 to 100 atoms): 482 to 696 s each on 16 vCPUs (AMD EPYC)."]}